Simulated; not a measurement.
{"material": "I4/mcm Ir₃Si(101) on Pm-3m NbRh₃(111)", "family": "joints between two conductors", "design": {"substrate": "NbRh3", "film": "Ir3Si", "fit": 1}, "method": "One abrupt interface between two stoichiometric slabs in vacuum, at 0 K, with the film strained to the substrate. Indices are on the axes of each space group's standard setting. Each crystal was relaxed beforehand in r²SCAN+rVV10 in VASP. The learned potential PET-MAD ranked its faces and endings, and with D3 chose the arrangement, and but for magnetic metals and some other magnets set the film's thinning and inner displacements and each slab's far face, which DFT holds as they are. r²SCAN+rVV10 in our DFT code (PAW, 480 eV, dipole correction) relaxed up to 6 Å on each side of the interface, and the same atoms of each slab alone, for up to three pairs of endings. The values are those of the pair with the highest work of separation less the cost of its two cuts, which is the potential's less what the bare slabs gain in DFT.", "check_against_measurements": {"summary": "The works were compared with published values for 30 pairs. The 6 pairs of solid elements, whose values rest on estimated surface energies, were 0.27 J/m² off (root mean square), but the 24 of a metal on a carbide, nitride or boride, mostly measured as liquid drops and then raised by 28% (the median by which the solid metals' calculated surface energies exceed their liquids' measured surface tensions), were 1.3 J/m² too high on average, and their differences hardly beat predicting none (1.15 against 1.26 J/m²). The work functions of 41 faces, nearly all of elements, were 0.31 eV off, and 0.11 eV too low on average. Works between other compounds, and the distance, are unchecked. About a fifth of the library was added after this comparison: most of its magnets, ordered alloys and semimetals, every crystal of over 24 atoms, and those with Pr, Nd or a noble gas.", "properties": {"work of separation": {"bar": "missed, with an error in a change of 1.18 J/m², against a bar of 0.45 and 1.44 for predicting no change", "least_change_taken_as_resolved": "1.45 J/m²"}, "contact potential": {"bar": "missed, with an error in a change of 0.41 eV, against a bar of 0.30 and 0.82 for predicting no change", "least_change_taken_as_resolved": "0.45 eV"}}}, "warnings": ["Nothing tests how far the two crystals would react in time, or whether this interface could be grown. Other faces, endings or oxygen contents can give very different values."], "substrate": {"formula": "NbRh3", "space_group": "Pm-3m", "lattice_lengths_A": [3.86, 3.86, 3.86], "face": "(111)", "cells_in_the_ending": 1, "outer_planes_before_relaxing": "NbRh₃, NbRh₃ at 2.2 Å", "on_the_relaxed_bare_face": "each element's outermost atom lies at a depth of 0.0 Å for Rh and 0.1 Å for Nb", "bare_work_function_eV": 5.07}, "film": {"formula": "Ir3Si", "space_group": "I4/mcm", "lattice_lengths_A": [5.228, 5.228, 7.962], "face": "(101)", "cells_in_the_ending": 1, "outer_planes_before_relaxing": "Ir₂Si, Ir at 0.6 Å, Ir₂Si at 2.4 Å, Ir at 2.8 Å", "on_the_relaxed_bare_face": "each element's outermost atom lies at a depth of 0.0 Å for Ir and 0.1 Å for Si", "note": "The lattice lengths are the unstrained crystal's, and the bare levels the strained film's.", "bare_work_function_eV": 5.12}, "fit": "1 cell of Ir₃Si(101) on 1 of NbRh₃(111), with [1-1-1] along [10-1], in 25.8 Å² and 48 atoms; the film is strained by +4.4% and −0.7% in the plane and −1.2% along its normal", "values": {"work_of_separation_J_per_m2": 5.55, "shortest_distance_across_A": 2.54, "contact_potential_eV": 0.05}, "standard_errors": {}, "definitions": {"work_of_separation_J_per_m2": "The energy to part the interface into two relaxed slabs, with the film still strained.", "shortest_distance_across_A": "The shortest distance between an atom of the substrate and one of the film.", "contact_potential_eV": "The film's work function less the substrate's, on the bare faces that join."}, "search": ["the learned potential PET-MAD, with D3's dispersion, relaxed 32 placings, and has a work of separation of 5.72 J/m² for this one", "NbRh₃ ends, before relaxing and in one cell of its face, in NbRh₃, NbRh₃ at 2.2 Å", "Ir₃Si ends, before relaxing and in one cell of its face, in Ir₂Si, Ir at 0.6 Å, Ir₂Si at 2.4 Å, Ir at 2.8 Å"], "other_endings": [], "bonding": "shortest distance across 2.54 Å (Si–Rh, the film's atom first); contacts within 1.17 times their covalent radii and 0.7 Å of both atoms' shortest: Si–Rh 11.6 per nm² at 2.54–2.69 Å, Ir–Rh 23.3 per nm² at 2.58–2.97 Å, Ir–Nb 11.6 per nm² at 2.61–2.95 Å", "structure": {"cell_A": [[5.458, 0.0, 0.0], [-2.729, 4.727, 0.0], [0.0, 0.0, 38.4]], "symbols": "Nb Rh Rh Rh Nb Rh Rh Rh Nb Rh Rh Rh Nb Rh Rh Rh Nb Rh Rh Rh Nb Rh Rh Rh Ir Ir Si Ir Ir Ir Si Ir Ir Ir Si Ir Ir Ir Si Ir Ir Ir Si Ir Ir Ir Si Ir", "substrate_atoms": 24, "positions_from_the_learned_potential_A": [[2.73, 1.58, 7.22], [-1.35, 3.93, 7.12], [0.0, 1.6, 7.13], [1.34, 3.93, 7.12], [-0.01, 3.15, 9.23], [4.09, 0.79, 9.33], [2.73, 3.16, 9.33], [1.36, 0.79, 9.33], [0.0, 0.0, 11.55], [1.36, 2.36, 11.55], [2.73, -0.0, 11.55], [-1.36, 2.36, 11.55], [2.72, 1.58, 13.74], [-1.37, 3.93, 13.77], [0.01, 1.57, 13.75], [1.36, 3.94, 13.76], [0.01, 3.14, 16.02], [4.09, 0.81, 15.95], [2.72, 3.15, 16.0], [1.37, 0.78, 15.97], [5.43, 0.02, 18.17], [1.33, 2.29, 18.23], [0.08, 4.71, 18.14], [4.06, 2.4, 18.22], [1.89, 2.19, 31.28], [-0.78, 2.69, 31.12], [0.75, 0.11, 31.23], [3.74, 0.08, 30.93], [2.94, 3.58, 29.24], [1.89, 1.0, 28.97], [0.58, 3.23, 29.16], [4.59, 1.33, 28.72], [-0.84, 3.66, 27.21], [1.83, 4.04, 26.83], [3.13, 1.77, 26.86], [0.75, 1.49, 26.58], [2.69, 0.26, 25.03], [-1.09, 2.42, 24.74], [0.28, 0.04, 24.71], [1.62, 2.81, 24.44], [4.21, 0.34, 22.83], [1.45, 0.76, 22.64], [0.15, 3.05, 22.55], [3.21, 2.83, 22.31], [-0.29, 1.62, 20.59], [1.45, 3.79, 20.41], [2.7, 1.6, 20.25], [-1.27, 4.24, 20.3]], "relaxed_positions_A": [[2.73, 1.58, 7.22], [-1.35, 3.93, 7.12], [0.0, 1.6, 7.13], [1.34, 3.93, 7.12], [-0.01, 3.15, 9.23], [4.09, 0.79, 9.33], [2.73, 3.16, 9.33], [1.36, 0.79, 9.33], [0.0, 0.0, 11.55], [1.36, 2.36, 11.55], [2.73, 0.0, 11.55], [-1.36, 2.36, 11.55], [2.73, 1.57, 13.76], [-1.37, 3.93, 13.77], [0.0, 1.57, 13.75], [1.37, 3.94, 13.76], [0.01, 3.14, 16.03], [4.1, 0.8, 15.96], [2.72, 3.15, 16.01], [1.37, 0.79, 15.98], [5.43, 0.01, 18.21], [1.35, 2.3, 18.25], [0.07, 4.72, 18.16], [4.08, 2.39, 18.24], [1.87, 2.19, 31.31], [-0.81, 2.68, 31.15], [0.72, 0.1, 31.26], [3.71, 0.07, 30.97], [2.91, 3.58, 29.28], [1.86, 0.99, 29.01], [0.55, 3.22, 29.19], [4.56, 1.33, 28.76], [-0.86, 3.66, 27.25], [1.81, 4.04, 26.87], [3.1, 1.77, 26.9], [0.73, 1.48, 26.62], [2.66, 0.26, 25.06], [-1.09, 2.42, 24.77], [0.27, 0.05, 24.74], [1.63, 2.81, 24.47], [4.22, 0.33, 22.88], [1.47, 0.77, 22.64], [0.15, 3.06, 22.59], [3.22, 2.85, 22.33], [-0.3, 1.65, 20.64], [1.44, 3.84, 20.42], [2.69, 1.62, 20.3], [-1.28, 4.26, 20.31]], "largest_force_eV_per_A": 0.023}, "run_times": ["structure search with the learned potential PET-MAD and D3 (48 atoms): 162 s on 16 vCPUs (AMD EPYC).", "r²SCAN+rVV10 relaxation of a slab in our DFT code, 3 runs (24 to 48 atoms): 23 to 87 s each on 16 vCPUs (AMD EPYC, Intel Xeon).", "r²SCAN+rVV10 single point of a slab in our DFT code, 3 runs (24 to 48 atoms): 24 to 131 s each on 16 vCPUs (AMD EPYC)."]}